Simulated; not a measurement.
{"formula": "AgScF4", "space_group": "Cmmm", "property": "orbital make-up of the electronic states", "method": {"name": "r²SCAN, with Löwdin's projections of the states", "program": "our DFT code", "known_error": "In our tests on 61 crystals, our DFT code and VASP agreed within 0.05 eV on a centre and 1 point on a share nine times in ten, but another choice of orbitals often changes a share by 10 to 60% of itself, and typically moves a centre by 0.1 eV, or by 0.3 for an early metal's d and 0.7 for a metal's p."}, "notes": ["Our DFT code projects the states on free atoms' orbitals, made orthogonal by Löwdin's method, and our own script averages over energy, so counts and shares are approximate.", "A shell's centre is the mean energy of the middle 80% of its filled states, over all its element's atoms, and its marks are the means around their 10% and 90% points. Its count includes its share of the bonds, so a formally empty shell has one too.", "What a shell has below the lowest energy that is counted, as in the 2s bands of N, O and F, is left out, so its count can be short.", "Energies are from the valence-band top, and states are counted down to −12 eV. A shell may have gaps between its marks, so its centre is a mean and needn't be a level. Weight in a distant band can pull a mark far out, and the centre too.", "The shares of the highest filled and the lowest empty state are means over any states that are degenerate with them. Those within 0.3 eV can differ, since a flatter band nearby can outweigh that state.", "The d shell of Sc is wide enough to take in part of the neighbours' states, so its weight in the filled states can be too high.", "The remaining notes are on the crystal's structure and ground state.", "r²SCAN puts Cu's and Ag's filled d levels too high, so such a compound's gap is typically 1 to 2 eV too narrow, and can close."], "caution": "Some of these results are doubtful; see the notes after them.", "values": {"filled_shells": {"Ag 4d": {"electrons_per_atom": 9.9, "centre_eV": -0.79, "lower_mark_eV": -2.4, "upper_mark_eV": -0.2}, "Sc 3d": {"electrons_per_atom": 1.0, "centre_eV": -5.07, "lower_mark_eV": -5.8, "upper_mark_eV": -3.1}, "F 2p": {"electrons_per_atom": 5.6, "centre_eV": -4.37, "lower_mark_eV": -5.5, "upper_mark_eV": -3.2}}, "shares_within_0.3_eV_of_the_valence_band_top_percent": {"Ag 4d": 82, "F 2p": 15, "Sc 3d": 1, "the rest": 1}, "shares_within_0.3_eV_of_the_conduction_band_bottom_percent": {"F 2p": 5, "Sc 3d": 1, "Ag 4d": 1, "the rest": 94}, "shares_of_the_highest_filled_state_percent": {"Ag 4d": 79, "F 2p": 20, "the rest": 2}, "shares_of_the_lowest_empty_state_percent": {"F 2p": 3, "Ag 4d": 1, "the rest": 96}}, "structure": {"cell": {"a": 7.469, "b": 7.647, "c": 3.251}, "sites": [["Ag", "2a", 0, 0, 0], ["Sc", "2c", 0.5, 0, 0.5], ["F", "4h", 0.2371, 0, 0.5], ["F", "4i", 0, 0.3325, 0]], "relaxed_in": "r²SCAN", "starting_structure": "a calculated one from the Alexandria database"}, "ground_state": {"method": "r²SCAN", "program": "our DFT code", "energy_above_hull_meV_per_atom": 75, "magnetic_order": "none"}, "notes_on_the_results": {"notes": ["The rest of the states lies in shells that aren't named, such as most elements' outer s, or in no orbital, as between the atoms. At the conduction-band bottom it is so large that the named shells are a poor description. Most metals' empty p shells aren't projected on, so their neighbours' counts and shares take in part of that weight."]}, "run_times": {"this_property": ["Our DFT code, r²SCAN single point with density of states (6 atoms, 200 k-points, 2,057-point k-mesh for the density of states): 6 s on 16 vCPUs (AMD EPYC)."]}}